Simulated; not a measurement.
{"film": "RuSi", "face": "CsCl-type RuSi(110)", "precursor": "Ru(C6H6)(chd)", "co_reactants": ["SiH4"], "abbreviations": {"chd": "1,3-cyclohexadiene, C6H8", "C6H6": "benzene, C6H6"}, "about": "A calculated cycle of thermal atomic layer deposition (ALD), in growth on one face of the film itself, so it says nothing of nucleation on another material. Its values are calculated, and use a measurement only where they say so. The precursor and the process may never have been tried, and volatility wasn't calculated. * marks an adsorbed species, (g) a gas and (s) a solid. Formulas show which atoms are joined, and no multiple bonds.", "caveat": "In rev-vdW-DF2's tests of this slab with Cl, CO and an adatom, a finer k-mesh than the energies' moved an energy of adsorption by up to 0.03 eV (1.5%), a wider cell (where the site was the same) by 0.02 eV (1.1%), and more held layers by 0.04 eV (2.2%), where the percentages are of those energies' mean size. The film is taken to be this form of the crystal, though it may grow in another, or be amorphous.", "series": ["Thermal ALD on CsCl-type RuSi(110) with SiH4, in which the metal's precursor changes", "Thermal ALD on CsCl-type RuSi(110) from Ru(C6H6)(chd), in which the co-reactant changes", "Thermal ALD from Ru(C6H6)(chd) and SiH4, in which the film or its face changes"], "conditions": "Ru(C6H6)(chd) at 10 Pa for 2 s, then SiH4 at 100 Pa for 10 s, each followed by 5 s in vacuum.", "method": {"slab": "The slab was cut from the crystal at rev-vdW-DF2's lattice (a = 2.931 Å), and is 6.3 Å thick, with its lowest 50% of atoms held and Ru and Si outermost. In rev-vdW-DF2 it had the lowest surface energy of 8 endings of 5 low-index faces that aren't polar, each in its smallest cell, at chemical potentials midway between those of the film's equilibria with its two neighbouring solids.", "dft": "Plane-wave PAW DFT in our DFT code. Each adsorbed fragment and each step was calculated alone on a slab about 11 to 14 Å wide. Learned potentials proposed poses and paths, and rev-vdW-DF2 gave the structures and the adsorbates' harmonic vibrations. r²SCAN+rVV10, optB88-vdW and RPBE are single points on those. optB88-vdW is close kin to rev-vdW-DF2, so their agreement shows little. RPBE has no dispersion, and can leave a molecule unbound on those structures, which acts as a false barrier to its landing, so its kinetics means little for bulky precursors.", "network": "The steps were listed by rule: the loss of each ligand, the scissions of small fragments, chosen transfers of H and of ligands, and the ways to volatile products. A step outside that list may be faster. A metal complex or silane that any of our cycles doses is taken only in the pose in which it lands, even where a step makes it on the face. Some have a form that is lower by 0.2 to about 2 eV, so such a step can be far too slow. A larger ligand breaks down only by the one or two routes that a rough search with the learned potential PET-MAD found easiest, and takes H in one order. That choice matters: for one Ru precursor, adding other cycles' carbon fragments cut the growth 7 to 600 times, and the precursor's own deposition thousands of times.", "rates": "Harmonic transition-state theory, on the adsorbates' own modes less a saddle's lowest, with those under 50 cm⁻¹ raised to that, and ideal gases with their full entropy. There's no tunnelling, and equivalent paths count once. Diffusion and a molecule's landing in its adsorbed state are assumed to have no barrier. An atom joins or leaves a solid, with no barrier, as a bare adatom. On a flat face a lone one usually lies well above the solid, so the last ligand may leave more easily at a real step or island. A metal atom can also do so with one of the face's O, as at a kink, and in a further run with one halogen. Either can give etching, which may or may not be real. Where DFT's layers of a compound film's own elements, or of Al or Zn, gather into islands, atoms also pass straight between those and the solids, which can speed etching as well as growth, though a step's values are a lone adatom's. Other atoms first have to leave theirs.", "simulation": "Our own mean-field rate equations, with 15 sites a nm² and nothing fitted to measurements, ran from the clean face for up to 100 cycles. Residues can go on building up for thousands, so even a growth that isn't marked as still changing may later fall, or stop. By-products never return, one with a metal, Si or B but no C or H leaves no faster than its vapour pressure in that functional allows (where it isn't also a reactant, and the calculated solids and 100 Pa of O2 can make it up; RPBE's is often many powers of ten above the others', and can give false etching), and the face keeps its structure. In a cycle, residues stay on top and block the face, and a solid that their chemical potentials favour is only noted. The precursor was also run by itself, on the steps that all its cycles on this face share, and once more with its metal's carbides, nitrides, oxides and phosphides free to grow and one atomic layer of the film within reach. Any carbon of its own can also become graphite, with no barrier, in a third such run, and in no other. In those three its own O, and its N except on a nitride, are crowded as its other fragments are. No other solid has a surface of its own, so the model can miss the growth of an oxide that ends a real window. The cycles ended sooner only where they repeated exactly, or were very slow to integrate. Any others are marked as still changing if their deposit varied by over 5% plus 0.005 atoms a nm² in the last 30, unless they swing. A swing's mean can depend on the time steps. The metal and each calculated compound of the film's two elements can grow, with no barrier to nucleation or to mixing, though a bare metal atom reaches a compound only through its pure solid, and one atomic layer of the earlier film can react in each cycle, or in the whole of a reactant's run by itself. Many windows rest on that depth. Si or B that nothing takes up stays adsorbed, so its dose limits itself by assumption. Bare foreign adatoms that are under 1e-20 a site name no solid, unless the face also holds islands of them, or bare carbon chains.", "crowding": "A fragment's binding weakens as in DFT's layers of it, or of one with the same two or more atoms other than H, and steeply beyond the densest, which a small cell can make too sharp for a large ligand. Any other, and NH3, is raised by the layer's spreading pressure times its van der Waals footprint, and if it's volatile by at most its binding. Any attraction in DFT's layers is left out, unless single atoms gather into islands. A gas with a calculated vapour pressure counts as volatile above 1e-4 Pa, a sharp switch that can itself start or stop the growth. Only this cycle's own layers lend their curves, so another cycle on this face may crowd the same fragment differently. A molecule that may lie on top of the layer takes almost no room, so one that evaporates slowly can pile up past a layer. A metal complex's saddle is raised as its reactants are, and any other by the mean of its two sides. There are no hydrogen bonds between unlike species, so NH3 and H2O are hindered too much. In 5678 of our rev-vdW-DF2 calculations of a fragment or a saddle in a layer of another, made after this rule was chosen, the mean rise was 0.52 eV, and 0.80 eV by this rule, whose mean error was 0.50 eV (77% of the rises' mean size). 40% of those layers were of O, CO, Cl or F, and 75% on pure metals. A full layer can jam, since a step's products need their whole size in it, which can give a false lack of growth. Growth can be very sensitive to those sizes: making one residue 7% smaller cut one cycle's a hundredfold, and giving fragments that differ only in H their own sizes, in place of one, moved some onsets by over 200 K, in several functionals alike. The model also assumes that H crowds only H, that bare metal atoms crowd only each other, that a co-reactant's own O, N, halogen, Si, B, Al or Zn species crowd only each other (but for O beside a halide or oxide precursor), and that all the rest crowd each other. In DFT's layers those groups do crowd each other. The assumption stands in for a real layer's defects and for reactions on top of it, so the groups' amounts can add up to more than a real face holds. One further run has a single group. Where a layer was calculated in two cells, and its lone fragment binds more strongly in the wider one than in the narrower, that gain is left out, as is any smaller repulsion."}, "checks_against_measurements": ["This model missed our pass mark against published processes (70% of each outcome right, and temperatures within 50 K, better than guessing their median and 75% in order). So did an earlier version, whose cases guided its changes. It ran at its own doses, on flat faces, and is fitted to no case, but wasn't built blind to any. Growth counted, self-limited or not, at any temperature that the paper tried, unless one foreign solid stayed favoured. The figures are rev-vdW-DF2's. Its new cases are too few for a pass. Of 6 processes that grew the metal, it grew it in 3, but all of those are just old cases with one more dose. In 6 that grew an oxide or a nitride, it grew no metal, but nothing else either. For 7 precursors, its temperatures of decomposition were a mean 219 K from the published ones (42% of the absolute temperature; +162 K with its sign), or 120 K (23%; +40 K) if their carbon can become graphite, against 85 K for guessing their median. Many of the published ones are only upper bounds, and one is disputed. On the old cases, which are no test of the changes, it grew the metal in 19 of the 24 that did (RPBE in 4, and rev-vdW-DF2 in 2 if every adsorbate crowds every other), and wrongly in 3 of the 11 that didn't. It was off by 78 K (16%; +58 K) in 18 lowest reported temperatures of growth, against 47 K for guessing, and by 267 K (50%; +255 K) in 8 of decomposition, or 126 K (24%; +37 K) with graphite, against 86 K. Temperatures outside 50 to 650 °C count as those ends, and without graphite 9 of the 15 precursors didn't decompose below 650 °C. Most of the processes that grew the metal burn the ligands of Ru, Rh or Ir, and none confirms the model's growth from a chloride, or of a silicide or an aluminide.", "Against the tabulated enthalpies of 26 whole reactions of 12 precursors (halides, carbonyls and RuO₄), for each molecule of precursor, the mean absolute error was 1.57 eV (47% of the mean size) in rev-vdW-DF2, 1.59 (47%) in r²SCAN+rVV10, 1.94 (57%) in optB88-vdW and 1.76 (52%) in RPBE. Every one was too far uphill in every method, so the methods' spread doesn't show this error. VASP repeated three of them in all but RPBE, and was a further 0.05 to 0.36 eV uphill (2% to 13% of the error). In rev-vdW-DF2, 93 differences between them of over 0.3 eV (5.1 on average) were 15% off, and 95% had the right sign. So rev-vdW-DF2 missed our pass mark (0.5 eV and 15%). For 3 that burn two precursors' ligands, the mean absolute error was 5.53 eV (8.9% of the mean size) in rev-vdW-DF2, 4.46 (7.1%) in r²SCAN+rVV10, 5.67 (9.1%) in optB88-vdW and 4.88 (7.8%) in RPBE. So rev-vdW-DF2 missed our pass mark (the same).", "Against 15 barriers of small molecules on Ru, Rh, Ir and NiAl, derived from measurements (three are those of functionals that match molecular beams, one of them RPBE), the mean absolute error was 0.41 eV (46% of the mean size) in rev-vdW-DF2, 0.50 (55%) in r²SCAN+rVV10, 0.35 (39%) in optB88-vdW and 0.16 (18%) in RPBE. On average rev-vdW-DF2 put the 7 from the gas 0.56 eV (77%) too low, the 5 splittings on the surface 0.29 eV (31%) too low and the 3 recombinations 0.28 eV (22%) too high. In rev-vdW-DF2, 29 differences between them of over 0.2 eV (0.87 on average) were 58% off, and 86% had the right sign. So rev-vdW-DF2 missed our pass mark (0.2 eV and 25%, with differences under 50% off and 85% right in sign). RPBE met it. Trends between faces are barely tested. No measured case had a halogen, a precursor or a large ligand, or was on Mo or a silicide.", "Against 9 binding energies of H, O and small molecules on Ru, Rh and Ir, derived from measurements, the mean absolute error was 0.33 eV (29% of the mean size) in rev-vdW-DF2, 0.49 (43%) in r²SCAN+rVV10, 0.33 (29%) in optB88-vdW and 0.29 (25%) in RPBE. In rev-vdW-DF2, all of them were too strong. RPBE's error is mostly that of NH₃ and two alkanes, which it binds too weakly or not at all. In rev-vdW-DF2, 7 differences between them of over 0.2 eV (0.61 on average) were 25% off, and 100% had the right sign. So rev-vdW-DF2 missed our pass mark (0.2 eV and 25%, with differences under 50% off and 85% right in sign). Trends between faces are barely tested. No measured case had a halogen, a precursor or a large ligand, or was on Mo or a compound."], "this_network": {"fragments": 58, "steps": {"with a saddle": 67, "with an estimated top": 5}, "layers": 12}, "how_steps_are_given": "Each functional's list is the reaction energy and the barrier (electronic, in eV), and log10 of the rate constant per second at 200, 300 and 400 °C. All are for the bare face, and count from reactants that lie apart, so crowding changes them. A rate is the constant times each reactant's coverage, and a landing's is for one site at its dose's pressure. The bonds and the prefactor are rev-vdW-DF2's, and the prefactor goes with the electronic barrier at 300 °C. The lists of fastest steps rank only scissions, chosen transfers and desorption, and not additions or most other reverse steps, which may be faster.", "cycle": {"simulation": "rev-vdW-DF2's at 600 °C", "outcome": "self-limited growth, off the film's composition, with solid C favoured", "its last cycle's balance for each Ru atom, to two figures, without traces but with side reactions, which an endless supply of gas can make huge": "Ru(C6H6)(chd)(g) + 1.5 SiH4(g) → 0.5 Ru2Si3(s) + 1.1 C6H6(g) + 2.8 C2H2(g) + 4 H2(g)", "route": "One closed route along that cycle's net flows, for one unit of Ru2Si3. Others run beside it, so its net reaction needn't be the balance.", "net": {"reaction": "2 Ru(C6H6)(chd)(g) + 3 SiH4(g) → Ru2Si3(s) + 2 C6H6(g) + 6 C2H2(g) + 8 H2(g)", "electronic energy, and free energy at 200, 300 and 400 °C with each gas at 1 bar, in eV": {"rev-vdW-DF2": [8.62, 0.0, -1.56, -3.14], "r²SCAN+rVV10": [9.47, 0.85, -0.7, -2.28], "optB88-vdW": [8.56, -0.06, -1.62, -3.2], "RPBE": [7.57, -1.05, -2.61, -4.19]}, "agreement": "The functionals agree on the sign at 300 °C, where they differ by up to 1.91 eV, or 118% of its mean size.", "by_other_methods": {"about": "Enthalpy at 298 K, partly from measurement. The gases and the solid's free atoms are in each method, in Gaussians, with rev-vdW-DF2's vibrations. The atoms condense by their elements' measured enthalpies of sublimation (CRC Handbook, 2000), and a compound forms from its elements in rev-vdW-DF2. It has no spin–orbit coupling, whose lowering of a heavy atom would put deposition further downhill. No rate or simulation uses it. Against the tabulated enthalpies of 12 reductions of gaseous halides and oxides by H₂, the mean absolute error was 0.46 eV (20% of the mean size) in ωB97M-V, 0.55 (23%) in ωB97M(2) and 0.35 (15%) in CCSD(T). So ωB97M-V missed our pass mark (0.5 eV and 15%). On the 26 reactions by which the slabs' methods were checked, the mean absolute error was 0.72 eV (21% of the mean size) in ωB97M-V, 0.85 (25%) in ωB97M(2) and 0.32 (9.4%) in CCSD(T). On the 3 that burn ligands, the mean absolute error was 1.68 eV (2.7% of the mean size) in ωB97M-V, 1.68 (2.7%) in ωB97M(2) and 0.32 (2.1%) in CCSD(T) (on the 1 that gave a value). No scored case had Rh or Ir.", "enthalpy_at_25_°C_eV": {"CCSD(T)": 6.98, "ωB97M-V": 6.69, "ωB97M(2)": 8.34}}}, "doses": [{"dose": "Ru(C6H6)(chd)", "sum": "2 Ru(C6H6)(chd)(g) + 3 Si* → Ru2Si3(s) + 2 C6H6(g) + 4 C2H2(g) + 4 H2(g) + 2 C2*", "steps": [{"step": "Ru(C6H6)(chd)(g) → Ru(C6H6)(chd)*", "times": "2", "rev-vdW-DF2": [-0.84, 0.0, 3.7, 3.7, 3.6], "r²SCAN+rVV10": [-1.0, 0.0, 3.7, 3.7, 3.6], "optB88-vdW": [-0.91, 0.0, 3.7, 3.7, 3.6], "RPBE": [0.45, 0.45, -6.2, -5.2, -4.4]}, {"step": "Ru(C6H6)(chd)* → Ru(cyclo[CH2CHCHCHCHCH])(C6H6)* + H*", "times": "2", "rev-vdW-DF2": [-0.71, 0.58, 7.6, 8.5, 9.2], "r²SCAN+rVV10": [-0.67, 0.62, 7.1, 8.1, 8.9], "optB88-vdW": [-0.46, 0.59, 7.5, 8.4, 9.1], "RPBE": [0.91, 0.91, 3.0, 4.5, 5.6], "bonds_at_the_saddle": "C–H 1.69 Å", "log10_prefactor": 13.6}, {"step": "Ru(cyclo[CH2CHCHCHCHCH])(C6H6)* → Ru(C6H6)* + cyclo[CH2CHCHCHCHCH]*", "times": "2", "rev-vdW-DF2": [-1.2, 1.06, 3.4, 5.4, 6.7], "r²SCAN+rVV10": [-1.41, 1.09, 3.1, 5.1, 6.5], "optB88-vdW": [-1.3, 0.94, 4.7, 6.4, 7.6], "RPBE": [-1.9, 0.73, 6.8, 8.2, 9.1], "bonds_at_the_saddle": "Ru–C 3.52 Å", "log10_prefactor": 14.6}, {"step": "Ru(C6H6)* → Ru(cyclo[CCHCHCHCHCH])* + H*", "times": "2", "rev-vdW-DF2": [1.34, 1.7, -4.2, -1.3, 0.7], "r²SCAN+rVV10": [1.43, 1.88, -6.1, -2.9, -0.6], "optB88-vdW": [1.44, 1.78, -5.0, -2.0, 0.2], "RPBE": [1.68, 2.01, -7.5, -4.0, -1.6], "bonds_at_the_saddle": "C–H 1.67 Å", "log10_prefactor": 13.7}, {"step": "Ru(cyclo[CCHCHCHCHCH])* → Ru* + cyclo[CCHCHCHCHCH]*", "times": "2", "rev-vdW-DF2": [0.67, 1.2, 0.2, 2.4, 3.9], "r²SCAN+rVV10": [0.53, 1.39, -1.8, 0.7, 2.5], "optB88-vdW": [0.53, 1.05, 1.7, 3.6, 5.0], "RPBE": [0.76, 1.4, -2.0, 0.6, 2.4], "bonds_at_the_saddle": "Ru–C 2.42 Å", "log10_prefactor": 12.9}, {"step": "cyclo[CH2CHCHCHCHCH]* → C6H6* + H*", "times": "2", "rev-vdW-DF2": [-0.01, 0.78, 7.3, 8.5, 9.3], "r²SCAN+rVV10": [-0.01, 0.85, 6.5, 7.8, 8.8], "optB88-vdW": [-0.03, 0.76, 7.4, 8.6, 9.5], "RPBE": [-0.05, 0.71, 8.0, 9.1, 9.9], "bonds_at_the_saddle": "C–H 1.46 Å", "log10_prefactor": 15.3}, {"step": "C6H6* → C6H6(g)", "times": "2", "rev-vdW-DF2": [0.74, 0.74, 9.3, 10.6, 11.4], "r²SCAN+rVV10": [0.82, 0.82, 8.5, 9.9, 10.8], "optB88-vdW": [0.64, 0.64, 10.4, 11.5, 12.2], "RPBE": [-0.68, 0.0, 13.0, 13.1, 13.1], "log10_prefactor": 17.1}, {"step": "cyclo[CCHCHCHCHCH]* → cyclo[CCCHCHCHCH]* + H*", "times": "2", "rev-vdW-DF2": [0.55, 0.93, 4.7, 6.3, 7.4], "r²SCAN+rVV10": [0.63, 1.01, 3.9, 5.6, 6.8], "optB88-vdW": [0.55, 0.96, 4.4, 6.0, 7.1], "RPBE": [0.35, 0.74, 6.7, 7.9, 8.7], "bonds_at_the_saddle": "C–H 1.69 Å", "log10_prefactor": 14.4}, {"step": "cyclo[CCCHCHCHCH]* → CCHCHCHCHC*", "times": "2", "rev-vdW-DF2": [0.52, 1.14, 1.2, 3.2, 4.6], "r²SCAN+rVV10": [0.49, 1.11, 1.6, 3.5, 4.9], "optB88-vdW": [0.64, 1.2, 0.6, 2.7, 4.2], "RPBE": [1.04, 1.47, -2.3, 0.3, 2.2], "bonds_at_the_saddle": "C–C 2.04 Å", "log10_prefactor": 13.3}, {"step": "CCHCHCHCHC* → CHCHCHC* + CHC*", "times": "2", "rev-vdW-DF2": [0.8, 1.38, -0.8, 1.6, 3.4], "r²SCAN+rVV10": [0.71, 1.46, -1.6, 1.0, 2.8], "optB88-vdW": [0.87, 1.28, 0.2, 2.5, 4.1], "RPBE": [0.97, 1.4, -1.0, 1.5, 3.3], "bonds_at_the_saddle": "C–C 2.25 Å", "log10_prefactor": 13.8}, {"step": "CHCHCHC* → CHCHC* + CH*", "times": "2", "rev-vdW-DF2": [0.31, 1.54, -2.5, 0.2, 2.1], "r²SCAN+rVV10": [0.36, 1.6, -3.2, -0.3, 1.7], "optB88-vdW": [0.23, 1.63, -3.5, -0.6, 1.5], "RPBE": [0.34, 1.57, -2.8, 0.0, 1.9], "bonds_at_the_saddle": "C–C 2.14 Å", "log10_prefactor": 13.7}, {"step": "CHCHC* → CHC* + CH*", "times": "2", "rev-vdW-DF2": [0.96, 1.49, -1.6, 1.1, 2.9], "r²SCAN+rVV10": [0.94, 1.5, -1.7, 1.0, 2.9], "optB88-vdW": [1.07, 1.61, -2.8, 0.1, 2.1], "RPBE": [1.08, 1.64, -3.2, -0.2, 1.8], "bonds_at_the_saddle": "C–C 2.09 Å", "log10_prefactor": 14.2}, {"step": "CH* → C* + H*", "times": "4", "rev-vdW-DF2": [0.42, 1.08, 3.0, 4.8, 6.1], "r²SCAN+rVV10": [0.34, 1.17, 2.0, 4.0, 5.4], "optB88-vdW": [0.44, 1.0, 3.9, 5.5, 6.7], "RPBE": [0.61, 1.19, 1.8, 3.8, 5.2], "bonds_at_the_saddle": "C–H 1.75 Å", "log10_prefactor": 14.3}, {"step": "CHC* + H* → C2H2*", "times": "4", "rev-vdW-DF2": [-0.38, 0.8, 4.3, 5.7, 6.8], "r²SCAN+rVV10": [-0.42, 0.88, 3.4, 5.0, 6.2], "optB88-vdW": [-0.45, 0.82, 4.1, 5.6, 6.6], "RPBE": [-0.46, 0.81, 4.2, 5.7, 6.7], "bonds_at_the_saddle": "C–H 1.57 Å", "log10_prefactor": 12.8}, {"step": "C2H2* → C2H2(g)", "times": "4", "rev-vdW-DF2": [1.87, 1.87, -1.9, 1.5, 3.8], "r²SCAN+rVV10": [2.08, 2.08, -4.2, -0.4, 2.2], "optB88-vdW": [1.77, 1.77, -0.8, 2.3, 4.5], "RPBE": [1.11, 1.11, 6.2, 8.1, 9.5], "log10_prefactor": 17.9}, {"step": "2 C* → C2*", "times": "2", "note": "Its top isn't a converged saddle, but is held where a learned potential's was.", "rev-vdW-DF2": [-0.04, 0.5, 2.7, 4.3], "r²SCAN+rVV10": [0.17, 1.46, -2.1, 0.6, 2.5], "optB88-vdW": [-0.14, 1.2, 0.7, 2.9, 4.4], "RPBE": [-0.55, 1.02, 2.6, 4.4, 5.7], "log10_prefactor": 13.4}, {"step": "2 H* → H2*", "times": "4", "rev-vdW-DF2": [0.1, 0.2, 10.9, 11.2, 11.5], "r²SCAN+rVV10": [0.07, 0.17, 11.2, 11.5, 11.7], "optB88-vdW": [0.12, 0.24, 10.4, 10.8, 11.2], "RPBE": [0.05, 0.16, 11.3, 11.6, 11.8], "bonds_at_the_saddle": "H–H 1.32 Å", "log10_prefactor": 12.9}, {"step": "H2* → H2(g)", "times": "4", "rev-vdW-DF2": [0.35, 0.35, 11.5, 12.1, 12.4], "r²SCAN+rVV10": [0.48, 0.48, 10.1, 10.9, 11.4], "optB88-vdW": [0.26, 0.26, 12.5, 12.8, 13.1], "RPBE": [0.13, 0.13, 13.0, 13.1, 13.1], "log10_prefactor": 15.1}, {"step": "Ru* → Ru(s)", "times": "2", "reaction_energy_eV": {"rev-vdW-DF2": -1.86, "r²SCAN+rVV10": -1.65, "optB88-vdW": -1.77, "RPBE": -1.63}}, {"step": "2/3 Ru(s) + Si* → 1/3 Ru2Si3(s)", "times": "3", "reaction_energy_eV": {"rev-vdW-DF2": -1.12, "r²SCAN+rVV10": -1.31, "optB88-vdW": -1.09, "RPBE": -1.26}}]}, {"dose": "SiH4", "sum": "3 SiH4(g) + 2 C2* → 2 C2H2(g) + 4 H2(g) + 3 Si*", "steps": [{"step": "SiH4(g) → SiH4*", "times": "3", "rev-vdW-DF2": [-1.57, 0.0, 5.2, 5.1, 5.1], "r²SCAN+rVV10": [-1.78, 0.0, 5.2, 5.1, 5.1], "optB88-vdW": [-1.37, 0.0, 5.2, 5.1, 5.1], "RPBE": [-0.94, 0.0, 5.2, 5.1, 5.1]}, {"step": "SiH4* → SiH3* + H*, with no saddle by assumption", "times": "3", "note": "Many starts of SiH4* fell apart as they relaxed on the learned potential PET-MAD, so the simulation lets it split and rejoin with no saddle, beside any path that has one. DFT didn't test that.", "reaction_energy_eV": {"rev-vdW-DF2": 0.0, "r²SCAN+rVV10": 0.05, "optB88-vdW": -0.03, "RPBE": 0.03}}, {"step": "SiH3* → SiH2* + H*", "times": "3", "rev-vdW-DF2": [0.3, 0.61, 7.8, 8.9, 9.6], "r²SCAN+rVV10": [0.36, 0.72, 6.7, 7.9, 8.8], "optB88-vdW": [0.3, 0.64, 7.5, 8.6, 9.4], "RPBE": [0.33, 0.67, 7.2, 8.4, 9.2], "bonds_at_the_saddle": "Si–H 3.53 Å", "log10_prefactor": 14.2}, {"step": "SiH2* → SiH* + H*", "times": "3", "rev-vdW-DF2": [0.11, 0.44, 9.3, 10.0, 10.5], "r²SCAN+rVV10": [0.06, 0.43, 9.4, 10.1, 10.6], "optB88-vdW": [0.2, 0.55, 8.2, 9.1, 9.7], "RPBE": [0.21, 0.57, 8.0, 9.0, 9.6], "bonds_at_the_saddle": "Si–H 3.46 Å", "log10_prefactor": 13.9}, {"step": "SiH* → Si* + H*", "times": "3", "rev-vdW-DF2": [0.17, 0.42, 9.6, 10.3, 10.8], "r²SCAN+rVV10": [0.28, 0.58, 8.0, 9.0, 9.7], "optB88-vdW": [0.19, 0.46, 9.2, 9.9, 10.5], "RPBE": [0.26, 0.51, 8.6, 9.5, 10.1], "bonds_at_the_saddle": "Si–H 2.82 Å", "log10_prefactor": 14.0}, {"step": "C2* + H* → CHC*", "times": "2", "rev-vdW-DF2": [-0.86, 0.71, 5.2, 6.5, 7.4], "r²SCAN+rVV10": [-0.96, 0.75, 4.8, 6.1, 7.1], "optB88-vdW": [-0.74, 0.66, 5.7, 6.9, 7.7], "RPBE": [-0.86, 0.74, 4.8, 6.2, 7.1], "bonds_at_the_saddle": "C–H 1.50 Å", "log10_prefactor": 12.7}, {"step": "CHC* + H* → C2H2*", "times": "2", "values": "as above"}, {"step": "C2H2* → C2H2(g)", "times": "2", "values": "as above"}, {"step": "2 H* → H2*", "times": "4", "values": "as above"}, {"step": "H2* → H2(g)", "times": "4", "values": "as above"}]}]}, "competing_reactions": {"fastest_steps_of_each_reactant_and_ligand": {"Ru(C6H6)(chd)*": [{"step": "Ru(C6H6)(chd)* → Ru(C6H6)(chd)(g)", "rev-vdW-DF2": [0.84, 0.84, 9.1, 10.6, 11.5], "r²SCAN+rVV10": [1.0, 1.0, 7.5, 9.2, 10.4], "optB88-vdW": [0.91, 0.91, 8.3, 9.9, 11.0], "RPBE": [-0.45, 0.0, 13.0, 13.1, 13.1], "log10_prefactor": 18.0}, {"step": "Ru(C6H6)(chd)* → Ru(cyclo[CCHCHCHCHCH])(chd)* + H*", "rev-vdW-DF2": [-1.32, 0.48, 8.1, 8.9, 9.4], "r²SCAN+rVV10": [-1.39, 0.49, 8.0, 8.7, 9.3], "optB88-vdW": [-1.26, 0.52, 7.6, 8.5, 9.0], "RPBE": [-0.32, 0.73, 5.4, 6.6, 7.5], "bonds_at_the_saddle": "C–H 1.46 Å", "log10_prefactor": 13.0}, {"step": "Ru(C6H6)(chd)* → Ru(cyclo[CH2CHCHCHCHCH])(C6H6)* + H*", "values": "as above"}], "SiH4*": [{"step": "SiH4* → SiH3* + H*, with no saddle by assumption", "values": "as above"}, {"step": "SiH4* → SiH3* + H*", "rev-vdW-DF2": [0.0, 0.35, 10.1, 10.7, 11.2], "r²SCAN+rVV10": [0.05, 0.44, 9.2, 9.9, 10.5], "optB88-vdW": [-0.03, 0.36, 10.1, 10.7, 11.2], "RPBE": [0.03, 0.41, 9.6, 10.3, 10.8], "bonds_at_the_saddle": "Si–H 3.26 Å", "log10_prefactor": 13.9}, {"step": "SiH4* → SiH4(g)", "rev-vdW-DF2": [1.57, 1.57, -0.4, 2.4, 4.4], "r²SCAN+rVV10": [1.78, 1.78, -2.7, 0.5, 2.8], "optB88-vdW": [1.37, 1.37, 1.7, 4.2, 5.9], "RPBE": [0.94, 0.94, 6.3, 7.9, 9.1], "log10_prefactor": 16.2}], "chd*": [{"step": "chd* → cyclo[CH2CHCHCHCHCH]* + H*", "rev-vdW-DF2": [0.16, 0.89, 5.6, 7.0, 7.9], "r²SCAN+rVV10": [0.17, 0.97, 4.8, 6.3, 7.3], "optB88-vdW": [0.19, 0.91, 5.4, 6.8, 7.7], "RPBE": [0.33, 0.97, 4.8, 6.3, 7.3], "bonds_at_the_saddle": "C–H 1.65 Å", "log10_prefactor": 14.8}, {"step": "chd* → chd(g)", "rev-vdW-DF2": [1.53, 1.53, 2.6, 5.3, 7.1], "r²SCAN+rVV10": [1.67, 1.67, 1.2, 4.1, 6.1], "optB88-vdW": [1.41, 1.41, 3.9, 6.4, 8.1], "RPBE": [0.05, 0.05, 13.0, 13.1, 13.1], "log10_prefactor": 18.8}], "C6H6*": [{"step": "C6H6* → C6H6(g)", "values": "as above"}, {"step": "C6H6* → cyclo[CCHCHCHCHCH]* + H*", "rev-vdW-DF2": [0.36, 1.12, 3.2, 5.1, 6.4], "r²SCAN+rVV10": [0.3, 1.18, 2.6, 4.6, 6.0], "optB88-vdW": [0.34, 1.11, 3.4, 5.2, 6.5], "RPBE": [0.38, 0.89, 5.8, 7.2, 8.2], "bonds_at_the_saddle": "C–H 1.76 Å", "log10_prefactor": 15.0}]}, "the_precursor_alone": {"about": "One dose and purge of the precursor on the clean face at 400 °C, in rev-vdW-DF2's simulation.", "gases_given_off_less_taken_up_per_nm2": {"H2(g)": 2.6, "Ru(C6H6)(chd)(g)": -1.5, "C6H6(g)": 0.75}, "left_on_each_nm2": {"cyclo[CCCHCHCHCH]*": 1.2, "Ru(cyclo[CH2CHCHCHCHCH])*": 0.84, "CCHCHCHC*": 0.19, "C2*": 0.1}, "one_of_its_routes": "Ru(C6H6)(chd)(g) → Ru(cyclo[CH2CHCHCHCHCH])* + cyclo[CCCHCHCHCH]* + 3/2 H2(g)", "steps": [{"step": "Ru(C6H6)(chd)(g) → Ru(C6H6)(chd)*", "values": "as above"}, {"step": "Ru(C6H6)(chd)* → Ru(cyclo[CCHCHCHCHCH])(chd)* + H*", "values": "as above"}, {"step": "Ru(cyclo[CCHCHCHCHCH])(chd)* → Ru(chd)* + cyclo[CCHCHCHCHCH]*", "rev-vdW-DF2": [0.22, 0.87, 3.9, 5.6, 6.7], "r²SCAN+rVV10": [0.14, 0.92, 3.4, 5.1, 6.3], "optB88-vdW": [0.18, 0.76, 5.1, 6.5, 7.5], "RPBE": [-0.03, 0.56, 7.3, 8.3, 9.1], "bonds_at_the_saddle": "Ru–C 2.48 Å", "log10_prefactor": 13.2}, {"step": "Ru(chd)* → Ru(cyclo[CH2CHCHCHCHCH])* + H*", "rev-vdW-DF2": [0.09, 0.43, 9.7, 10.3, 10.8], "r²SCAN+rVV10": [0.08, 0.42, 9.9, 10.5, 10.9], "optB88-vdW": [0.16, 0.53, 8.6, 9.4, 10.0], "RPBE": [0.2, 0.48, 9.2, 9.9, 10.4], "bonds_at_the_saddle": "C–H 1.46 Å", "log10_prefactor": 14.1}, {"step": "cyclo[CCHCHCHCHCH]* → cyclo[CCCHCHCHCH]* + H*", "values": "as above"}, {"step": "2 H* → H2*", "times": "3/2", "values": "as above"}, {"step": "H2* → H2(g)", "times": "3/2", "values": "as above"}]}, "by_thermodynamics": {"about": "Each reactant's most favourable overall reaction by itself or with the film, whatever its rate, among the calculated solids and this network's gases, by rev-vdW-DF2's free energy at 300 °C.", "Ru(C6H6)(chd)": {"reaction": "Ru(C6H6)(chd)(g) → Ru(s) + 17/2 C(s) + 7/2 CH4(g)", "electronic energy, and free energy at 200, 300 and 400 °C with each gas at 1 bar, in eV": {"rev-vdW-DF2": [-5.39, -7.0, -7.3, -7.58], "r²SCAN+rVV10": [-5.57, -7.17, -7.47, -7.75], "optB88-vdW": [-5.54, -7.15, -7.45, -7.73], "RPBE": [-4.44, -6.05, -6.35, -6.63]}, "agreement": "The functionals agree on the sign at 300 °C, where they differ by up to 1.12 eV, or 16% of its mean size."}, "SiH4": {"reaction": "2 RuSi(s) + SiH4(g) → Ru2Si3(s) + 2 H2(g)", "electronic energy, and free energy at 200, 300 and 400 °C with each gas at 1 bar, in eV": {"rev-vdW-DF2": [-0.82, -1.31, -1.4, -1.49], "r²SCAN+rVV10": [-0.67, -1.16, -1.25, -1.34], "optB88-vdW": [-0.82, -1.3, -1.39, -1.49], "RPBE": [-0.56, -1.05, -1.14, -1.23]}, "agreement": "The functionals agree on the sign at 300 °C, where they differ by up to 0.26 eV, or 20% of its mean size."}}, "decomposition_in_the_gas": {"method": "Single points in Gaussian bases in our DFT code, on PBE0-D3(BJ) structures, for the single steps that a search with the learned potential OrbMol-v2 found likeliest. Saddles have transition-state theory's rates, and bonds that break without one a ceiling, from rejoining at every collision. The rates are for 10 Pa of the vapour in 100 Pa of N2, and are forward ones alone, so less is lost where the products rejoin. Surfaces, chains and routes of several steps aren't counted, and can be far faster. Against 5 measured rates of silanes' and aluminium alkyls' eliminations at high pressure, the rates were off by a mean factor of 18.1 in ωB97M-V, 19.8 in PBE0-D3(BJ) and 86.0 in r²SCAN-D4. As free-energy barriers, in ωB97M-V, 8 differences between them of over 0.2 eV (0.68 on average) were 29% off, and 100% had the right sign. So ωB97M-V missed our pass mark (tenfold, with differences under 50% off and 85% right in sign). No transition metal's rate was checked, nor the slowing at low pressure. These rates aren't in the simulation.", "Ru(C6H6)(chd)": {"fastest_at_400_°C": "Ru(C6H6)(chd) → Ru(chd) + C6H6", "doubts": ["A cyclic diene can pass its hydrogens to the metal and on to another ligand, or lose them as H2, in several steps, which the total lacks.", "Some of these results are doubtful; see the notes after them."], "log10 of a ceiling on the calculated channels' forward rate per second at 200, 300 and 400 °C": {"ωB97M-V": [-14.0, -8.3, -4.3], "PBE0-D3(BJ)": [-14.0, -8.3, -4.3], "r²SCAN-D4": [-15.0, -9.1, -5.0], "ωB97M(2)": [-20.2, -13.4, -8.6], "CCSD(T)": [-17.6, -11.3, -6.8]}, "notes_on_the_results": {"doubts": ["ωB97M-V's energy of Ru(C6H6)(chd) → Ru(chd) + C6H6 is 33 kJ/mol below CCSD(T)'s 338 (both electronic), so the main value is unsure.", "The energy of Ru(C6H6)(chd) → Ru(chd) + C6H6 by ωB97M(2) lies 47 kJ/mol outside the other functionals' 305 to 314 (all electronic). Either side may be wrong."]}}, "SiH4": {"fastest_at_400_°C": "SiH4 → SiH2 + H2", "doubts": ["This molecule is one of the check's. At 837 °C and high pressure, ωB97M-V's rate for single molecules is 7.4 times too slow."], "log10 of the calculated channels' forward rate per second at 200, 300 and 400 °C": {"ωB97M-V": [-13.9, -9.4, -6.3], "PBE0-D3(BJ)": [-14.8, -10.2, -6.9], "r²SCAN-D4": [-15.2, -10.5, -7.2], "ωB97M(2)": [-14.9, -10.2, -7.0], "CCSD(T)": [-14.4, -9.8, -6.7]}}}}, "simulated_growth": {"about": "Simulated every 25 °C. Growth is the metal's atoms a nm² in the last cycle, and counts from 0.15. It's unlimited, as in chemical vapour deposition, if it's over 30 or if a dose of the precursor by itself still deposits over a quarter as much after 200 to 1,900 s of it, on the shared steps, which lack any traps or routes that this cycle's add. That deposit may then still be changing, by tenfold or more. What one reactant deposits otherwise is named at about that share, and etching is a net loss of the metal. Such rates assume an endless supply of gas. Self-limited growth needn't be saturated, since the cycle may clear the residues that stop a reactant by itself. A window is where growth is self-limited, the metal's share of the deposit is within 9 at.% of the film's, the precursor doesn't go on depositing with its residues, and no foreign solid is named. One is named only if it's favoured at the end of every dose (in unlimited growth, of the precursor's), among the elements and the incomplete set of compounds, nearly all binary, that were calculated. The face also has to hold over one atom a nm² of each of its foreign elements, even if only in whole ligands, so a solid may be favoured within a window too. Of several, the one that gains most for each of its atoms is named, though another may be more stable. All four functionals put every checked deposition from a halide, a carbonyl or RuO4 too far uphill, by about half of its enthalpy's mean size, so a lack of growth, or etching, may be false even where they agree.", "doubt": "Any metal from the precursor by itself grows at this compound face's rates, though it would soon cover the face, so such growth may be false. The precursor's carbon has no sink in the model's main runs, so any that stays shuts the face, and limits the growth by assumption. A lack of deposition by the precursor alone, or a window's upper end, is therefore no sign that it's stable. In the other limit, if its carbon can also become graphite with no barrier, which may be too easy, the precursor alone first goes on depositing at 425 °C in rev-vdW-DF2. Only bare C atoms and chains become graphite, so any other fragments can jam the face, and delay that by over 100 K.", "rev-vdW-DF2": {"outcomes": {"50 °C": "no growth of RuSi", "75 to 500 °C": "no growth of RuSi, with solid SiC favoured", "525 to 575 °C": "no growth of RuSi, with solid C favoured", "600 to 650 °C": "self-limited growth, off the film's composition, with solid C favoured"}, "°C": [100, 150, 200, 250, 300, 350, 400], "Ru in a cycle": [0, 0, 0, 0, 0, 0.0086, 0.0073], "Si in a cycle": [0, 0, 0, 0, 0, 0.013, 0.011], "Ru from the precursor alone, with no sink for its carbon": [0, 0, 0, 0, 0, 0, 0.024], "Ru from the precursor alone, if its residues can form solids, and its carbon graphite, with no barrier": [0, 0, 0, 0, 0, 0.0051, 0.069], "still_changing_in_the_last_cycle": "375 °C", "C left in broken ligands by its first dose": [8.5, 6.5, 6.3, 6.1, 6.5, 8.5, 8.7], "at_400_°C_where_the_cycles_give_no_growth": {"left_on_each_nm2": {"Si*": 15, "CCHCHCHC*": 1.6, "cyclo[CCCHCHCHCH]*": 1.0, "C2*": 0.52}, "most_limiting_step": "The face is still slowly filling with C, of which the doses remove less than they bring."}}, "r²SCAN+rVV10": {"outcomes": {"50 °C": "no growth of RuSi", "75 to 475 °C": "no growth of RuSi, with solid SiC favoured", "500 °C": "self-limited growth, off the film's composition, with solid C favoured", "525 to 650 °C": "unlimited growth, off the film's composition, with solid C favoured; the precursor by itself deposits more if its residues can form RuC (which is unstable to its elements at 300 °C, and so stands for an impure film)"}, "°C": [100, 150, 200, 250, 300, 350, 400], "Ru in a cycle": [0, 0, 0, 0, 0, 0.0071, 0.012], "Si in a cycle": [0, 0, 0, 0, 0, 0.011, 0.019], "Ru from the precursor alone, with no sink for its carbon": [0, 0, 0, 0, 0, 0, 0.025], "Ru from the precursor alone, if its residues can form solids, and its carbon graphite, with no barrier": [0, 0, 0, 0, 0, 0, 0.038], "still_changing_in_the_last_cycle": "375 to 425 °C", "C left in broken ligands by its first dose": [9.8, 9.2, 6.7, 6.6, 6.4, 6.4, 7.0], "at_400_°C_where_the_cycles_give_no_growth": {"left_on_each_nm2": {"Si*": 15, "cyclo[CCCHCHCHCH]*": 1.3, "CCHCHCHC*": 1.3, "Ru(cyclo[CH2CHCHCHCHCH])*": 0.11}, "most_limiting_step": "None was confirmed. Making Ru(C6H6)(chd)* → Ru(cyclo[CH2CHCHCHCHCH])(C6H6)* + H* ten times faster both ways raises the growth a few cycles later from 0.011 to 0.025, the most of 2 tried that pile up no residue, but that gain fades. Over the last 20 of 200 more cycles the mean growth is 0.0059 with that haste, and 0.0048 without. No other step was followed so long."}}, "optB88-vdW": {"outcomes": {"50 to 650 °C": "no growth of RuSi, with solid SiC favoured"}, "°C": [100, 150, 200, 250, 300, 350, 400], "Ru in a cycle": [0, 0, 0, 0, 0.0062, 0, 0], "Si in a cycle": [0, 0, 0, 0, 0.0092, 0, 0], "Ru from the precursor alone, with no sink for its carbon": [0, 0, 0, 0, 0.0091, 0.015, 0], "Ru from the precursor alone, if its residues can form solids, and its carbon graphite, with no barrier": [0, 0, 0, 0, 0.0091, 0.015, 0.029], "still_changing_in_the_last_cycle": "325 °C", "C left in broken ligands by its first dose": [6.3, 5.8, 5.6, 5.3, 5.4, 8.0, 8.7], "at_400_°C_where_the_cycles_give_no_growth": {"left_on_each_nm2": {"Si*": 14, "CCHCHCHC*": 1.3, "cyclo[CCCHCHCHCH]*": 1.1, "C2*": 0.66}, "most_limiting_step": "The face is still slowly filling with C, of which the doses remove less than they bring."}}, "RPBE": {"outcomes": {"50 to 650 °C": "no growth of RuSi"}, "°C": [100, 150, 200, 250, 300, 350, 400], "Ru in a cycle": [0, 0, 0, 0, 0, 0, 0], "Si in a cycle": [0, 0, 0, 0, 0, 0, 0], "Ru from the precursor alone, with no sink for its carbon": [0, 0, 0, 0, 0, 0, 0], "Ru from the precursor alone, if its residues can form solids, and its carbon graphite, with no barrier": [0, 0, 0, 0, 0, 0, 0], "C left in broken ligands by its first dose": [0, 0, 0, 0, 0, 0, 0], "at_400_°C_where_the_cycles_give_no_growth": {"left_on_each_nm2": {"Si*": 14}}}, "rev-vdW-DF2, if every adsorbate crowds every other": {"50 to 150 °C": "no growth of RuSi", "175 to 250 °C": "no growth of RuSi, with solid SiC favoured", "275 to 350 °C": "no growth of RuSi, with solid C favoured", "375 to 400 °C": "no growth of RuSi", "425 to 500 °C": "no growth of RuSi, with solid C favoured", "525 to 550 °C": "no growth of RuSi, with solid C favoured; the precursor by itself deposits more if its residues can form RuC (which is unstable to its elements at 300 °C, and so stands for an impure film)", "575 to 650 °C": "no growth of RuSi; the precursor by itself deposits more if its residues can form RuC (which is unstable to its elements at 300 °C, and so stands for an impure film)"}}, "one_simulated_cycle": {"about": "Cycle 10 of rev-vdW-DF2's simulation at 600 °C, on each nm². Only the largest amounts are given.", "doses": [{"dose": "Ru(C6H6)(chd)", "gases_given_off_less_taken_up": {"H2(g)": 0.3, "C2H2(g)": 0.26, "C6H6(g)": 0.17, "Ru(C6H6)(chd)(g)": -0.15}, "left_after_its_purge": {"Si*": 14, "C2*": 4.1}, "change_in_solids": {"Ru2Si3(s)": 0.077}}, {"dose": "SiH4", "gases_given_off_less_taken_up": {"H2(g)": 0.32, "SiH4(g)": -0.23, "C2H2(g)": 0.16}, "left_after_its_purge": {"Si*": 15, "C2*": 4.0, "C*": 0.095}, "change_in_solids": {}}]}, "simulated_window_up_to_400_°C": {"rev-vdW-DF2": "none", "r²SCAN+rVV10": "none", "optB88-vdW": "none", "RPBE": "none", "agreement": "No functional has one.", "rev-vdW-DF2, if every adsorbate crowds every other": "none"}}